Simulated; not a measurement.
{"formula": "Na2AgMgBr5", "space_group": "Cmc2_1", "property": "spin–orbit splittings at the band edges", "method": {"name": "r²SCAN with spin–orbit coupling", "program": "dft", "known_error": "In our tests on 11 semiconductors with no atom heavier than tellurium, r²SCAN's split-off energies were typically 5% under the measured ones (in Carrier and Wei, arXiv:cond-mat/0403409), while its gaps are usually too narrow, and its spin splittings have had only one test against measurement (Sakano et al., arXiv:1205.3005)."}, "notes": ["The bands, and so the gap, were made self-consistent with spin–orbit coupling, with no atom moved.", "The remaining notes are on the crystal's structure and ground state.", "r²SCAN+rVV10 puts Cu's and Ag's filled d levels too high, so such a compound's gap is typically 1 to 2 eV too narrow, and can close."], "caution": "The crystal's structure or ground state is in some doubt; see the notes after the results.", "structure": {"cell": {"a": 3.972, "b": 17.363, "c": 13.83}, "sites": [["Na", "4a", 0, 0.077, 0], ["Na", "4a", 0, 0.1241, 0.3386], ["Ag", "4a", 0, 0.441, 0.2082], ["Mg", "4a", 0, 0.2382, 0.6126], ["Br", "4a", 0, 0.0875, 0.5801], ["Br", "4a", 0, 0.2475, 0.9789], ["Br", "4a", 0, 0.2774, 0.2443], ["Br", "4a", 0, 0.3874, 0.6488], ["Br", "4a", 0, 0.4999, 0.3801]], "relaxed_in": "r²SCAN+rVV10", "starting_structure": "a calculated one from the Alexandria database"}, "values": {"r²SCAN_gap_without_the_coupling_eV": 3.22, "r²SCAN_gap_with_the_coupling_eV": 3.2, "valence_top_at": "Γ", "conduction_bottom_at": "Γ", "valence_spin_splitting_meV": 0, "valence_spin_splitting_coefficient_α_eV_Å": 0.12, "conduction_spin_splitting_meV": 0, "conduction_spin_splitting_coefficient_α_eV_Å": "under 0.05"}, "ground_state": {"method": "r²SCAN+rVV10", "program": "dft", "energy_above_hull_meV_per_atom": 50, "magnetic_order": "none"}, "notes_on_the_results": {"notes": ["Without the coupling, neither edge is a threefold level that lies clear of the other bands, so no split-off energy is given.", "Spins at the valence edge: the band's two branches lie within 1 meV of each other. Near Γ they part by 2αk, with a linear coefficient α of 0.12 eV Å along [1 0 0] and next to nothing across it. The spins keep mostly to one axis, along [0 1 0]. Their component along it makes up 100% of their squared length, with each direction of k weighted by its splitting squared. Rashba's pattern makes up 47% of the spins' squared length, with the same weights.", "Spins at the conduction edge: the band's two branches lie within 1 meV of each other. Near Γ they have no splitting that is linear in k, or one with a coefficient under 0.05 eV Å. The fit gives about 0.016, which is too small to be resolved here.", "The remaining notes are on the crystal's structure and ground state.", "The crystal's relaxation moved far from the starting structure."]}, "run_times": {"this_property": ["r²SCAN single point, 2 runs (18 atoms): 11 s (20 k-points) and 32 s (96 k-points) on 4 vCPUs (Intel Xeon).", "r²SCAN single point with band energies (18 atoms, 20 k-points, bands at 52 k-points): 18 s on 16 vCPUs (Intel Xeon).", "r²SCAN single point with band energies (18 atoms, 20 k-points, bands at 13 k-points): 36 s on 4 vCPUs (Intel Xeon).", "r²SCAN+SOC single point with band energies (18 atoms, 20 k-points, with a search for the band edges over many further k-points): 2.3 min on 16 vCPUs (Intel Xeon).", "Together these used 47 vCPU-minutes."]}}